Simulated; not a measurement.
{"formula": "MnScInF6", "space_group": "P312", "property": "magnetic ground state among collinear orders", "method": {"name": "r²SCAN+U (U = 1.7 eV on Mn)", "program": "dft", "known_error": "On oxides and halides with a U in our tests, it told rightly whether a magnet has a net moment or is an antiferromagnet in 158 of 184, missed measured ordered moments by 0.3 μB on average, and gave an order to 10 of 11 that really have none. Its competing phases and elements may have used one too. Put on one zero, their energies agreed within 0.13 meV per atom in nine of ten, but about one magnetic run in fifty ended in another state."}, "notes": ["The moments are spins alone, and a site's is that within a sphere whose radius is about 0.4 of its atom's shortest bond.", "In our tests on five chlorides and bromides, the gap in r²SCAN with a U was up to 1.5 eV too narrow. We have tested no fluoride, whose gap may be several eV too narrow."], "caution": "Some of these results are doubtful; see the notes after them.", "values": {"magnetic_order": "ferromagnetic", "kind_of_order_is_decided_in_this_method": false, "net_moment_μB_per_formula_unit": 5.0, "magnetisation_T": 0.37, "site_moments_μB": {"Mn": 4.28}, "list_of_orders": [{"order": "spins opposed in none of the Mn–Mn pairs at 5.63 Å and all at 5.71 Å", "energy_meV_per_magnetic_atom": 0.0}, {"order": "parallel spins", "energy_meV_per_magnetic_atom": 0}, {"order": "spins opposed in 2/3 of the Mn–Mn pairs at 5.63 Å and all at 5.71 Å", "energy_meV_per_magnetic_atom": 0.0}, {"order": "spins opposed in 2/3 of the Mn–Mn pairs at 5.63 Å and none at 5.71 Å", "energy_meV_per_magnetic_atom": 0.1}]}, "structure": {"cell": {"a": 5.631, "c": 5.71}, "sites": [["Mn", "1a", 0, 0, 0], ["Sc", "1c", "1/3", "2/3", 0], ["In", "1f", "2/3", "1/3", 0.5], ["F", "6l", 0.0556, 0.3468, 0.1943]], "relaxed_in": "r²SCAN+U (U = 1.7 eV on Mn)", "starting_structure": "a calculated one from the Alexandria database"}, "ground_state": {"method": "r²SCAN+U", "program": "dft", "energy_above_hull_meV_per_atom": 69}, "notes_on_the_results": {"notes": ["By their coarse meshes of k-points, the list's energies can be several meV off.", "The lowest orders that were compared lie within 1 meV per magnetic atom of each other, so in this method the crystal would order only below about 10 K, if at all, unless other pairs of spins couple more strongly.", "The magnetic order is undecided, since the lowest states are too close to rank with confidence. One of them has opposed spins and no net moment, and the values are for another.", "This is the lowest state found from four collinear starts. The list's distances and energies, per Mn, are from rougher runs with fewer k-points, on the structure relaxed from parallel spins. With the full k-points, and relaxed only where that promised a gain, the best other state lies within 0.1 meV per Mn of it. The gap depends on the order: in r²SCAN+U and on the same k-points, another state, with opposed spins and no net moment, has a gap that is 0.26 eV wider."]}}